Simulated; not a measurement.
{"formula": "Mn4Pt15Al", "space_group": "P4/mmm", "property": "relaxed structure and formation energy", "method": {"name": "r²SCAN", "program": "our DFT code", "known_error": "On magnetic metals in our tests, it missed measured formation enthalpies by 0.08 eV per atom and volumes by 2% on average. Its competing phases and elements may have used any of our builds. Put on one zero, their energies agreed within 0.13 meV per atom in nine of ten, but about one magnetic run in fifty ended in another state."}, "notes": ["A learned potential took the relaxation's first steps, and DFT finished it. No distortion of lower symmetry was looked for, except any that an order of spins or orbitals brings, so the crystal may be unstable against one.", "The values with spin–orbit coupling rest on a further run, with no atom moved and the spins started along c. All the others leave it out. In our tests on six compounds, our DFT code and VASP differed by 0.01 eV per atom on average in the coupling's effect on the formation energy.", "The hull is built from a list of measured and predicted phases of these elements, in the same method. Most of those were relaxed by a learned potential and then loosely by DFT, which in a few left the potential's cell as it was.", "In our tests the cohesive energies of 22 transition metals missed by 0.4 eV per atom on average, and a compound carries its elements' errors in proportion.", "The states at the Fermi level are averaged over about 0.1 eV.", "A label such as Mn1 counts that element's sites, in the structure's order.", "The formation energy is relative to antiferromagnetic δ-Mn (lower in r²SCAN than its usual form), fcc Pt and fcc Al.", "Our list of phases has no other structure of this formula, so none was compared.", "r²SCAN can give a metal moments that are too large, or that the real one lacks, and can choose the wrong order."], "values": {"formation_energy_eV_per_atom": -0.554, "energy_above_hull_meV_per_atom": 5, "cohesive_energy_eV_per_atom": 5.64, "band_gap_eV": 0.0, "states_at_fermi_level_per_eV_per_atom": 0.74, "unenhanced_sommerfeld_coefficient_mJ_per_K2_per_mol_of_atoms": 1.74, "density_g_per_cm3": 17.69, "volume_Å3_per_atom": 14.89, "magnetic_order": "ferromagnetic", "kind_of_order_is_decided_in_this_method": true, "net_moment_μB_per_formula_unit": 18.26, "formation_energy_with_spin_orbit_eV_per_atom": -0.53, "band_gap_with_spin_orbit_eV": 0.0, "states_at_fermi_level_with_spin_orbit_per_eV_per_atom": 0.73, "dimensions_of_bonding": 3, "is_polar": false, "nearest_neighbours_Å": {"Pt–Al": 2.74, "Pt–Pt": 2.74, "Mn–Pt": 2.76}, "neighbours": {"Mn1 and Mn2": "12 Pt at 2.76 to 2.77 Å [cuboctahedron]", "Pt1": "8 Pt at 2.74 Å and 4 Al at 2.76 Å [cuboctahedron]", "Pt2, Pt3, Pt4 and Pt6": "8 Pt at 2.76 to 2.77 Å and 4 Mn at 2.76 Å [cuboctahedron]", "Pt5": "8 Pt (2 at 2.74, 4 at 2.76 and 2 at 2.77 Å), 2 Al at 2.74 Å and 2 Mn at 2.77 Å [cuboctahedron]", "Al": "12 Pt (8 at 2.74 and 4 at 2.76 Å) [cuboctahedron]"}, "shortest_distances_of_other_pairs_Å": {"Mn–Al": 3.89, "Mn–Mn": 3.91, "Al–Al": 3.91}, "lowest_mixture_of_other_formulas": [{"formula": "MnPt3", "space_group": "Pm-3m", "share_of_atoms": 0.8, "formation_energy_eV_per_atom": -0.515, "structure_is_from": "the Materials Project"}, {"formula": "Pt3Al", "space_group": "P4/mbm", "share_of_atoms": 0.2, "formation_energy_eV_per_atom": -0.736, "structure_is_from": "the Materials Project"}], "energy_above_that_mixture_meV_per_atom": 5}, "structure": {"cell": {"a": 3.908, "c": 19.505}, "sites": [["Mn", "2g", 0, 0, 0.1994], ["Mn", "2g", 0, 0, 0.3998], ["Pt", "1c", 0.5, 0.5, 0], ["Pt", "2e", 0, 0.5, 0.5], ["Pt", "2h", 0.5, 0.5, 0.1989], ["Pt", "2h", 0.5, 0.5, 0.3999], ["Pt", "4i", 0, 0.5, 0.0985], ["Pt", "4i", 0, 0.5, 0.2996], ["Al", "1a", 0, 0, 0]], "relaxed_in": "r²SCAN", "before_relaxation": {"source": "a guess, made by putting other elements into another crystal's structure, and relaxing or resizing it with learned potentials", "space_group": "P4/mmm", "cell": {"a": 3.911, "c": 19.5}, "sites": [["Mn", "2g", 0, 0, 0.1988], ["Mn", "2g", 0, 0, 0.3996], ["Pt", "1c", 0.5, 0.5, 0], ["Pt", "2e", 0, 0.5, 0.5], ["Pt", "2h", 0.5, 0.5, 0.1988], ["Pt", "2h", 0.5, 0.5, 0.3996], ["Pt", "4i", 0, 0.5, 0.0981], ["Pt", "4i", 0, 0.5, 0.2992], ["Al", "1a", 0, 0, 0]]}}, "notes_on_the_results": {"notes": ["The relaxed crystal is itself among the listed phases, one built by analogy with a form of Mn₄Ni₁₅Al."]}, "run_times": {"relaxation_and_ground_state": ["The learned potential PET-OMat, first guess at the structure, which DFT may not use (20 atoms): 9 s on 4 vCPUs (AMD EPYC).", "Our DFT code, r²SCAN single point (20 atoms, 32 k-points, spin-polarised): 33 s on 4 vCPUs (Intel Xeon).", "Our DFT code, r²SCAN single point, 31 runs (spin-polarised): from 16 s (20 atoms, 162 k-points, light settings) to 2.5 min (40 atoms, 392 k-points) on 16 vCPUs, summing to 24 min.", "Our DFT code, r²SCAN relaxation, 4 runs (spin-polarised, 4 steps): from 29 s (20 atoms, 128 k-points) to 2.9 min (40 atoms, 392 k-points) on 16 vCPUs (Intel Xeon), summing to 7.2 min.", "Our DFT code, r²SCAN single point with band energies (20 atoms, 784 k-points, bands at 96 k-points, spin-polarised): 98 s on 16 vCPUs (Intel Xeon).", "Our DFT code, r²SCAN single point with density of states (20 atoms, 98 k-points, 784-point k-mesh for the density of states, spin-polarised): 36 s on 16 vCPUs (Intel Xeon).", "Our DFT code, r²SCAN+SOC single point with density of states (20 atoms, 98 k-points, 784-point k-mesh for the density of states): 2.5 min on 16 vCPUs (Intel Xeon).", "Together these used 9.7 vCPU-hours."]}}